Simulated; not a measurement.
{"formula": "Ba2VN3", "space_group": "Cmce", "property": "point defect", "of": {"defect": "Ni on V's site"}, "method": {"name": "r²SCAN supercell at one k-point, searched from several starting structures in PBEsol, relaxed in VASP, given its energies by single points in our DFT code, corrected for its size, and set against HSE06's band edges", "program": "VASP 6.6.1 for the supercells' structures, with our DFT code for their energies, our DFT code for the band edges and the permittivity, our DFT code for the search for higher spins, and pydefect 0.10.1 for the correction", "known_error": "Twenty-nine levels of Ti to Cu, nearly all in tetrahedral semiconductors, were 0.2 eV from measured ones on average, but both in gaps of over 3.5 eV were 0.8 too high; formation energies were 0.5 eV off for Schottky and Frenkel pairs, nearly all in halides, and a like calculation of neutral oxygen vacancies was 0.8 eV off. All those tests but the oxygen vacancies' had VASP's energies for the supercells, and not our DFT code's. For those energies the cells weren't relaxed again in our DFT code, which would usually change the energies only slightly. A capture's relaxation and emission peak are more sensitive to that."}, "notes": ["Charges from +3 to −4 were calculated, in a supercell of 72 atoms whose images lie 10.6 Å apart. There, at one mean-value k-point, away from Γ, VASP relaxed 41 defect structures with PBEsol, and then, with r²SCAN, the best at each charge that the defect held. A relaxation stops, often at its first step in the second functional, once it is predicted to gain under 4 meV more in the first or 8 meV in the second, and that gain is counted. One that runs out of steps may have up to 50 meV left. The size correction (after Kumagai and Oba) uses a static permittivity of 18 to 26 by axis.", "N₂ is taken as no richer than at 1000 K and 1 bar, and all else is at 0 K.", "The remaining notes are on the crystal's structure and ground state.", "The gap in r²SCAN is typically 20 to 30% too narrow, by our tests."], "caution": "Some of these results are doubtful; see the notes after them.", "values": {"host_band_gap_eV": 2.4, "stable_charges": null, "transition_levels": [{"charges": "+3/+2", "above_valence_band_eV": null, "below_conduction_band_eV": null}, {"charges": "+2/+1", "above_valence_band_eV": 0.47, "below_conduction_band_eV": 1.94}, {"charges": "+1/0", "above_valence_band_eV": 1.58, "below_conduction_band_eV": 0.82}, {"charges": "0/-2", "above_valence_band_eV": 1.77, "below_conduction_band_eV": 0.63}, {"charges": "-2/-3", "above_valence_band_eV": 2.21, "below_conduction_band_eV": 0.19}], "formation_energy_with_fermi_level_at_valence_band_top_eV": {"+3": null, "+2": 0.04, "+1": 0.51, "0": 2.09, "-1": 4.04, "-2": 5.63, "-3": 7.84}, "formation_energy_with_fermi_level_in_mid_gap_eV": 1.71, "growth_for_these_energies": {"favours_the_defect": "most", "chemical_potentials_from_elements_at_0_K_eV": {"Ni": -0.34, "V": -3.93}, "in_equilibrium_with": ["N₂ gas at 1000 K and 1 bar", "solid Ba₁₂N₇ from our own calculations", "solid BaNiN from the Materials Project"]}, "unpaired_electrons": {"+3": null, "+2": 1, "+1": 0, "0": 1, "-2": 3, "-3": 2}, "capture_of_a_carrier": {"charge_before": 0, "captures": "hole", "zero_phonon_line_eV": 1.58, "relaxation_energy_eV": 0.45, "mean_phonon_energy_meV": 100, "huang_rhys_factor": null, "classical_barrier_to_nonradiative_capture_eV": null, "emission_peak_if_radiative_eV": 1.14, "emission_width_at_300_K_eV": 0.51}}, "structure": {"cell": {"a": 5.885, "b": 11.576, "c": 12.998}, "sites": [["Ba", "8f", 0, 0.0558, 0.1456], ["Ba", "8f", 0, 0.1411, 0.5775], ["V", "8f", 0, 0.245, 0.3321], ["N", "8e", 0.25, 0.277, 0.25], ["N", "8f", 0, 0.0961, 0.3658], ["N", "8f", 0, 0.1665, 0.9426]], "relaxed_in": "r²SCAN", "starting_structure": "a calculated one from the Materials Project"}, "ground_state": {"method": "r²SCAN", "program": "our DFT code", "energy_above_hull_meV_per_atom": 0, "magnetic_order": "none"}, "notes_on_the_results": {"notes": ["Aligned by the mean electrostatic potential, HSE06's valence-band top lies 0.40 eV below r²SCAN's, and its conduction-band bottom 0.26 eV above r²SCAN's, whose gap is 1.75 eV with the supercell's settings. Unless it is said below, a deep level stays put while those edges move, so its depth changes by that edge's shift.", "The formation energies and levels are from single points in our DFT code with r²SCAN, at the same k-point, on the structures that VASP relaxed: the perfect cell's and the defect's at charges of +3, +2, +1, 0, −1, −2 and −3. The elements' energies are our DFT code's too, as the chemical potentials are. The structures, the spins, the orbitals that decide which states count and the relaxation that follows a capture are VASP's. So are r²SCAN's own gap and band edges above. Any other structure's energy is VASP's, plus the two codes' difference at the nearest of those charges.", "The level (0/−2) takes more than one electron at once (negative U), and there the charge −1 lies 0.17 eV higher.", "At a charge of −3, with two unpaired electrons and 70% of the atoms' spin on one Ni, it has 4 N at 1.91 to 2.10 Å, where V had 4 N at 1.76 to 1.86 Å. At a charge of −2, with three unpaired electrons and 58% of the atoms' spin on one Ni, it has 4 N at 1.88 to 1.97 Å, where V had 4 N at 1.76 to 1.86 Å. At a charge of 0, with one unpaired electron and 69% of the atoms' spin on one Ni and two N, it has 3 N at 1.68 to 1.84 Å, where V had 4 N at 1.76 to 1.86 Å (of which 1 N is now 2.90 Å away), and one N atom has moved 2.7 Å off its site, and two N have formed a bond of 1.23 Å. At a charge of +1, it has 3 N at 1.67 to 1.81 Å, where V had 4 N at 1.76 to 1.86 Å (of which 1 N is now 2.77 Å away), and one N atom has moved 2.6 Å off its site, and two N have formed a bond of 1.21 Å. At a charge of +2, with one unpaired electron and 36% of the atoms' spin on one Ni, it has 3 N at 1.72 to 1.77 Å, where V had 4 N at 1.76 to 1.86 Å (of which 1 N is now 2.75 Å away), and one N atom has moved 2.5 Å off its site, and two N have formed a bond of 1.20 Å.", "Where a closed shell's last filled and first empty orbitals lay close in energy and were at least partly localised, our DFT code relaxed it in r²SCAN both without spin and as a triplet. For the charge of +3, where they lay 0.09 eV apart, the triplet was then relaxed in VASP too, and there it lies 0.15 eV lower than the closed shell, and so takes its place. So the spin at +3 is unsure in r²SCAN. No state with opposed spins and no net moment was sought.", "At a charge of 0 the defect can capture a hole from the valence-band top, which frees 1.58 eV. The atoms then move, and give 0.45 eV to phonons, so the emission peaks at 1.14 eV. Of that relaxation, 0.16 eV is the correction for the cell's size, mostly for the ions' polarisation beyond it. The motion and its forces are only those within the cell. By the forces that set off that motion, the phonons' mean energy is 100 meV. That makes the band 0.50 eV wide at half its height in the cold, and 0.51 eV at 300 K. The classical barrier to capture and the Huang–Rhys factor are too sensitive to the small forces that were left on the initial structure to be given. Any error in HSE06's gap passes into these energies. Stiff modes rule the phonons' mean energy, and far softer ones may rule the atoms' motion, so a Huang–Rhys factor made from that energy couldn't be trusted. This isn't the light of a transition within Ni's own d or f shells, which wasn't calculated. In our tests in GaN, this method's emission peaks were 0.15 to 0.9 eV too low.", "Where Ni has a partly filled d or f shell, its levels are less sure, since r²SCAN misplaces such a shell. That near the conduction-band bottom, and at so high a charge, (−2/−3) may not lie in the gap at all, given the error of the correction for the cell's size.", "This method gives each carrier all of its band edge's move from r²SCAN to HSE06, or none of it, though a carrier may really take a part. Carriers that several atoms near the defect share are given none, which may leave the calculated state too low at a charge of +3 and +2. So the energy at a charge of +3 turns on that, and isn't settled. That leaves the list of stable charges and the level (+3/+2) unsettled.", "These numbers aren't settled, and are only for information. The charges that came out stable are +3, +2, +1, 0, −2 and −3. With the Fermi level at the valence-band top, the formation energy came out at −0.09 eV at a charge of +3. Counted from the valence-band top, the runs put the level (+3/+2) at 0.13 eV.", "The level (−2/−3) lies inside r²SCAN's own conduction band, and would leave the gap if it moved with that edge to HSE06's. Its structure at a charge of +3 isn't described here, and may differ by bonds that are broken or made. Only the nearest neighbours are listed, so longer bonds may be left out. HSE06 often makes so wide a gap too narrow, by a few tenths of an eV or, in the widest, by over 2 eV, so levels may lie further from one edge or both than is given, and one just inside the true gap may be missed. The edges' error also passes into the formation energies of charged states, and of those with a shallow or localised carrier.", "The remaining notes are on the crystal's structure and ground state.", "Learned potentials relaxed some other structures of this formula and put them higher, and DFT didn't calculate them, so one may still be lower."]}, "run_times": {"this_property": ["Our DFT code, r²SCAN single point (24 atoms, 24 k-points): 13 s on 4 vCPUs (AMD EPYC).", "Our DFT code, HSE06 single point with band energies (24 atoms, 24 k-points, bands at 1 k-point): 3.1 min on 16 vCPUs (AMD EPYC).", "Our DFT code, r²SCAN single point with band energies (24 atoms, 75 k-points, bands at 4 k-points): 8 s on 16 vCPUs (AMD EPYC).", "Our DFT code, r²SCAN DFPT Γ-point phonons, permittivity and Born charges with their ground state (24 atoms, 48 k-points, further k-points of its own for the field's response): 1.9 min on 16 vCPUs (AMD EPYC).", "pydefect, finite-size charge corrections, 55 runs: 2 to 4 s each on 4 vCPUs, summing to 2.4 min.", "Our DFT code, r²SCAN relaxation of a supercell's atoms, to compare its spins, 2 runs (72 atoms, 1 k-point): 60 s (3 steps) and 17 min (spin-polarised, 10 steps) on 4 vCPUs (Intel Xeon).", "Our DFT code, r²SCAN single point, 8 runs (72 atoms, 1 k-point): from 31 s to 2.5 min (spin-polarised, charged cell) on 4 vCPUs (Intel Xeon), summing to 13 min.", "Its runs, timed or not, include those on the perfect crystal, and any on an element, but not those behind its hull of competing phases."]}}